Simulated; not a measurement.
{"formula": "CsBa2IO6", "space_group": "R-3", "property": "refractive index and optical absorption", "method": {"name": "r²SCAN by independent particles, moved to HSE06's gap, without excitons, local fields, phonons or spin–orbit coupling", "program": "dft", "known_error": "In our tests on 54 crystals with direct gaps over 1.2 eV, it missed the refractive index measured below the gap by 3% on average, while Abbe numbers were about a quarter too high, and absorption near the edge was often only half the measured."}, "notes": ["If p, d or f levels of I form a band edge, spin–orbit coupling mixes them, which can brighten a weak or forbidden transition, though not one that parity forbids.", "The remaining notes are on the crystal's structure and ground state.", "The gap in r²SCAN is typically 20 to 30% too narrow, by our tests."], "values": {"refractive_index_at_long_wavelengths": 1.81, "electronic_permittivity": 3.28, "refractive_index_at_589_nm": 1.84, "refractive_index_at_589_nm_by_polarisation": {"across c": 1.84, "along c": 1.83}, "birefringence_at_long_wavelengths": 0.007, "birefringence_at_589_nm": 0.008, "abbe_number": 45, "onset_of_direct_absorption_at_1_per_μm_eV": 5.11, "onset_above_band_gap_eV": 0.61, "onset_of_direct_absorption_at_10_per_μm_eV": 5.95, "direct_absorption_at_589_nm_per_μm": 0, "efficiency_of_an_ideal_solar_cell_0.5_μm_thick_by_direct_absorption_percent": 0.0}, "structure": {"cell": {"a": 6.595, "c": 14.808}, "sites": [["Cs", "3a", 0, 0, 0], ["Ba", "6c", 0, 0, 0.2633], ["I", "3b", 0, 0, 0.5], ["O", "18f", 0.01, 0.2379, 0.5746]], "relaxed_in": "r²SCAN", "starting_structure": "a calculated one from the Alexandria database"}, "ground_state": {"method": "r²SCAN", "program": "dft", "energy_above_hull_meV_per_atom": 77, "magnetic_order": "none"}, "notes_on_the_results": {"notes": ["Every transition is moved up by 1.14 eV, which makes the least direct gap 4.92 eV, as in HSE06. The band gap in HSE06 is 4.50 eV, and without phonons nothing is absorbed between the two.", "The transition across r²SCAN's least direct gap, at Γ, is forbidden or nearly so: its Kane energy 2|p|²/m is under 0.01 eV. The first transition at that point whose mean Kane energy is 1 eV or more lies 0.77 eV higher.", "The polarisations' onsets lie close together: their spread, from where one reaches 1 per μm to where all do, is 0.05 eV.", "Up to 12 eV, the mean ε₂, smoothed by 0.1 eV, has peaks of 0.24 at 5.3 eV, 2.1 at 6.3 eV and 5.5 at 10.3 eV.", "The onsets share the error of HSE06's gap. In our tests on crystals other than halides to which it gave 4 to 6 eV, HSE06 missed 14 measured band gaps by 0.4 eV on average, nearly always too narrow, and 28 edges of absorption by as much, either way.", "The remaining notes are on the crystal's structure and ground state.", "The crystal lies 77 meV per atom above another structure of this formula, one from our own calculations in space group P4/nmm."]}, "run_times": {"this_property": ["HSE06 single point with band energies (10 atoms, 3×3×3 k-mesh, bands at 5 k-points): 17 s on 16 vCPUs (Intel Xeon).", "r²SCAN single point with independent-particle optics (10 atoms, 98 k-points, 88 bands, k·p interpolation between the k-points): 42 s on 4 vCPUs (Intel Xeon).", "r²SCAN single point with independent-particle optics (10 atoms, 98 k-points, 1 k-point for the optics, 31 empty bands): 16 s on 4 vCPUs (Intel Xeon).", "Together these used 8.4 vCPU-minutes."]}}